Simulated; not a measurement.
{"formula": "Li3Pu3VS8", "space_group": "R-3m", "property": "electric field gradients and quadrupole couplings", "method": {"name": "r²SCAN", "program": "dft", "known_error": "In our tests on 74 crystals, none a known magnet or with a U, 83 quadrupole couplings lay typically 10% from the measured ones, but small ones can be far off, and in four salts with nearly degenerate d orbitals Fe's Mössbauer splittings were mostly 1.6 to 3 times too large."}, "notes": ["The gradients are for atoms at rest. Vzz is the tensor's principal value of largest size. A coupling is the size of eQVzz/h, for the isotope's tabulated quadrupole moment Q (Stone, IAEA, INDC(NDS)-0833, 2021). A site's number counts its element's sites in the structure's order.", "Spin–orbit coupling is left out, which can move the gradients at and beside Pu. In our tests it moved some heavy elements' by next to nothing, and Bi's in Bi₂Se₃ by over half.", "The gradients are those of the magnetic state, whose order, uneven filling of the orbitals or slight distortion can give a site a gradient or an asymmetry that the structure's symmetry forbids. Where it makes a site's atoms differ, the largest is given. An NQR line leaves out the hyperfine field of that order, which would split it.", "The remaining notes are on the crystal's structure and ground state.", "A partly filled 5f shell has several states in r²SCAN, and a calculation can end in one that is up to 0.1 eV per atom above the lowest, with another gap and another ranking of the magnetic orders.", "r²SCAN puts the filled 5f levels of plutonium too high and the empty ones too low, which can close a gap, and then makes its magnetic order unreliable.", "Without a U, r²SCAN can turn an insulating sulfide or selenide with moments into a metal, as r²SCAN did GaV₄S₈ in our tests, though most such metals had no gap in HSE06 either.", "r²SCAN can give a metal moments that are too large, or that the real one lacks, and can choose the wrong order."], "caution": "Some of these results are doubtful; see the notes after them.", "values": {"sites": {"Li": {"Vzz_1e21_V_per_m2": 0.03}, "Pu": {"Vzz_1e21_V_per_m2": null}, "V": {"Vzz_1e21_V_per_m2": 5.7, "asymmetry": 0.0, "Vzz_axis": "along c", "isotope": "51V", "quadrupole_coupling_size_MHz": 7.17, "highest_NQR_line_MHz": 1.54}, "S1": {"Vzz_1e21_V_per_m2": -0.56, "asymmetry": 0.0, "isotope": "33S", "quadrupole_coupling_size_MHz": 0.935, "highest_NQR_line_MHz": 0.468}, "S2": {"Vzz_1e21_V_per_m2": 1.78, "asymmetry": 0.58, "isotope": "33S", "quadrupole_coupling_size_MHz": 2.99, "highest_NQR_line_MHz": 1.58}}}, "structure": {"cell": {"a": 7.807, "c": 18.238}, "sites": [["Li", "9d", 0.5, 0, 0.5], ["Pu", "9e", 0.5, 0, 0], ["V", "3a", 0, 0, 0], ["S", "6c", 0, 0, 0.2475], ["S", "18h", 0.1523, 0.8477, 0.0773]], "relaxed_in": "r²SCAN", "starting_structure": "a calculated one from the Alexandria database"}, "ground_state": {"method": "r²SCAN", "program": "dft", "energy_above_hull_meV_per_atom": 29, "magnetic_order": "ferromagnetic", "kind_of_order_is_decided_in_this_method": false}, "notes_on_the_results": {"notes": ["In 10²¹ V/m², Vzz comes out as +19.8 (asymmetry 0.27) at Pu. That isn't given as a value, since the f shell may be partly filled, and this calculation can't be relied on for which of its orbitals are filled.", "By Löwdin's projections, V's d orbitals hold 3.55 electrons, and dxy + dx²−y² − (dxz + dyz)/2 − dz² is +0.45, with z along the axis of Vzz. These counts move charge from anions to cations, so they compare only between sites with like neighbours, and to about 0.03 electron. A positive imbalance makes Vzz more positive, but uneven p orbitals, which aren't counted, often outweigh it.", "At Li, S1 and S2, a coarser mesh of k-points may change the gradient by up to a quarter, or by 0.04 × 10²¹ V/m² where it is small.", "At Li the asymmetry comes out as 0.65, and 7Li's coupling and highest NQR line as 0.025 and 0.014 MHz. Only Vzz is given as a value, and it shows only that the gradient is near zero, since in a metal so small a one may be mostly the k-mesh's noise.", "The remaining notes are on the crystal's structure and ground state.", "The ground state's moments on plutonium are the spins alone, without the orbital moments that spin–orbit coupling brings. The real moments on plutonium, and their order, may be quite different, or they may vanish.", "The magnetic order is undecided, since the lowest states are too close to rank with confidence.", "The V ions lie on a symmetry axis and, by a rough count from the net moment, may have their d level partly filled, and no run started from a Jahn–Teller distortion that alternates from ion to ion. So r²SCAN could have missed a gap that needs such a distortion, or an order of the orbitals or charges.", "Spin–orbit coupling takes the ground state's density of states at the Fermi level from 0.49 to 0.61 per eV per atom."]}, "run_times": {"this_property": ["r²SCAN single point with electric field gradients, 2 runs (15 atoms, spin-polarised): 72 s (7×7×7 k-mesh) and 1.9 min (676 k-points) on 16 vCPUs (Intel Xeon).", "r²SCAN single point (15 atoms, 400 k-points, spin-polarised): 79 s on 16 vCPUs (Intel Xeon).", "Together these used 70 vCPU-minutes."]}}